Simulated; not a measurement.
{"formula": "Na3AcNp2Te6", "space_group": "C2/m", "property": "band gap", "method": {"name": "HSE06, without phonons or spin–orbit coupling", "program": "dft", "known_error": "We have no test on such magnets, and in our tests on four magnetic dioxides of actinides HSE06 missed the measured gap by 0.3 eV on average."}, "notes": ["The least direct gap is taken within one spin.", "Spin–orbit coupling, which is left out, splits a partly filled f shell, and may change this gap markedly.", "Coordinates of k are in the reciprocal axes of the conventional cell.", "The remaining notes are on the crystal's structure and ground state.", "A partly filled 5f shell has several states in r²SCAN, and a calculation can end in one that is up to 0.1 eV per atom above the lowest, with another gap and another ranking of the magnetic orders.", "The ground state's moments on neptunium are the spins alone, without the orbital moments that spin–orbit coupling brings. The real moments on neptunium, and their order, may be quite different, or they may vanish.", "r²SCAN+rVV10 can choose the wrong magnetic order, or give one to a crystal that really has none."], "caution": "Some of these results are doubtful; see the notes after them.", "values": {"band_gap_eV": 1.4, "gap_type": "indirect", "valence_top_at": "Γ", "conduction_bottom_at": "zone-boundary point k = (0, 1, 0)", "least_direct_gap_eV": 1.92, "least_direct_gap_at": "zone-boundary point k = (0.5, 0.5, −0.5)", "band_gap_with_spin_orbit_eV": null}, "structure": {"cell": {"a": 7.953, "b": 13.807, "c": 7.882, "beta": 109.81}, "sites": [["Na", "2a", 0, 0, 0], ["Na", "4g", 0, 0.3364, 0], ["Ac", "2d", 0, 0.5, 0.5], ["Np", "4h", 0, 0.1672, 0.5], ["Te", "4i", 0.236, 0, 0.7456], ["Te", "8j", 0.2452, 0.1726, 0.2548]], "relaxed_in": "r²SCAN+rVV10", "starting_structure": "a calculated one from the Alexandria database"}, "ground_state": {"method": "r²SCAN+rVV10", "program": "dft", "energy_above_hull_meV_per_atom": 3, "band_gap_eV": 0.85, "band_gap_with_spin_orbit_eV": 0.55, "magnetic_order": "ferromagnetic", "kind_of_order_is_decided_in_this_method": false}, "notes_on_the_results": {"notes": ["Both edges belong to the majority spin.", "HSE06's state is the lower of two that were found with the d or f orbitals filled differently, by 16 meV per atom.", "HSE06 with spin–orbit coupling isn't set up here for magnets. The change that the coupling makes in r²SCAN+rVV10 would leave a gap of 1.11 eV, but what it does to this partly filled shell there needn't hold in HSE06.", "The remaining notes are on the crystal's structure and ground state.", "The magnetic order is undecided, since the states that were compared may fill their orbitals differently."]}, "run_times": {"this_property": ["HSE06 single point with band energies, 2 runs (12 atoms, 18 k-points, bands at 5 k-points, spin-polarised): 6.7 to 8.2 min each on 32 vCPUs (Intel Xeon).", "PBEsol+U single point, 2 runs (12 atoms, 8 k-points, spin-polarised): 38 s to 4.7 min each on 4 vCPUs (Intel Xeon).", "PBEsol+U search for the lowest filling of the orbitals (12 atoms, 8 k-points, spin-polarised, light settings): 4.1 min on 4 vCPUs (Intel Xeon).", "Together these used 8.5 vCPU-hours."]}}